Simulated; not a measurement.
{"formula": "Sr2ZrIr4Ge3", "space_group": "P-4m2", "property": "electric field gradients and quadrupole couplings", "method": {"name": "r²SCAN", "program": "dft", "known_error": "These runs use's own PAW data, which differ from the ground state's."}, "notes": ["The gradients are for atoms at rest. Vzz is the tensor's principal value of largest size. A coupling is the size of eQVzz/h, for the isotope's tabulated quadrupole moment Q (Stone, IAEA, INDC(NDS)-0833, 2021). A site's number counts its element's sites in the structure's order.", "Spin–orbit coupling is left out, which can move the gradients at and beside Ir. In our tests it moved some heavy elements' by next to nothing, and Bi's in Bi₂Se₃ by over half."], "caution": "Some of these results are doubtful; see the notes after them.", "values": {"sites": {"Sr": {"Vzz_1e21_V_per_m2": 1.77, "asymmetry": 0.26, "isotope": "87Sr", "quadrupole_coupling_size_MHz": 13.0, "highest_NQR_line_MHz": 2.16}, "Zr": {"Vzz_1e21_V_per_m2": 2.98, "asymmetry": 0.0, "isotope": "91Zr", "quadrupole_coupling_size_MHz": 12.7, "highest_NQR_line_MHz": 3.8}, "Ir1": {"Vzz_1e21_V_per_m2": 16.2, "asymmetry": 0.0, "Vzz_axis": "along c", "isotope": "191Ir", "quadrupole_coupling_size_MHz": 319, "highest_NQR_line_MHz": 160}, "Ir2": {"Vzz_1e21_V_per_m2": 10.8, "asymmetry": 0.0, "Vzz_axis": "along c", "isotope": "191Ir", "quadrupole_coupling_size_MHz": 213, "highest_NQR_line_MHz": 107}, "Ir3": {"Vzz_1e21_V_per_m2": 30.7, "asymmetry": 0.6, "Vzz_axis": "at right angles to c", "isotope": "191Ir", "quadrupole_coupling_size_MHz": 605, "highest_NQR_line_MHz": 320}, "Ge1": {"Vzz_1e21_V_per_m2": -0.36, "asymmetry": 0.0, "isotope": "73Ge", "quadrupole_coupling_size_MHz": 1.73, "highest_NQR_line_MHz": 0.288}, "Ge2": {"Vzz_1e21_V_per_m2": -4.19, "asymmetry": 0.14, "isotope": "73Ge", "quadrupole_coupling_size_MHz": 19.8, "highest_NQR_line_MHz": 3.3}}}, "structure": {"cell": {"a": 4.229, "c": 10.953}, "sites": [["Sr", "2g", 0, 0.5, 0.2647], ["Zr", "1a", 0, 0, 0], ["Ir", "1c", 0.5, 0.5, 0.5], ["Ir", "1d", 0, 0, 0.5], ["Ir", "2g", 0, 0.5, 0.857], ["Ge", "1b", 0.5, 0.5, 0], ["Ge", "2g", 0, 0.5, 0.6206]], "relaxed_in": "r²SCAN", "starting_structure": "a calculated one from the Alexandria database"}, "ground_state": {"method": "r²SCAN", "program": "dft", "energy_above_hull_meV_per_atom": 37, "magnetic_order": "none"}, "notes_on_the_results": {"notes": ["By Löwdin's projections in the DFT code, Ir1's d orbitals hold 8.10 electrons, and dxy + dx²−y² − (dxz + dyz)/2 − dz² is −0.24, with z along the axis of Vzz; Ir2's d orbitals hold 8.09 electrons, and dxy + dx²−y² − (dxz + dyz)/2 − dz² is −0.23, with z along the axis of Vzz; Ir3's d orbitals hold 8.13 electrons, and dxy + dx²−y² − (dxz + dyz)/2 − dz² is −0.04, with z along the axis of Vzz. These counts move charge from anions to cations, so they compare only between sites with like neighbours, and to about 0.03 electron. A positive imbalance makes Vzz more positive, but uneven p orbitals, which aren't counted, often outweigh it.", "The gradient at Ir1, Ir2 and Ir3 is less sure than the known error says.", "At Sr, Zr, Ge1 and Ge2, a coarser mesh of k-points may change the gradient by up to a quarter, or by 0.04 × 10²¹ V/m² where it is small."]}, "run_times": {"this_property": ["r²SCAN single point with electric field gradients (10 atoms, 1,960 k-points): 4.2 min on 4 vCPUs (Intel Xeon).", "r²SCAN single point with electric field gradients on a coarser k-mesh as a check (10 atoms, 968 k-points): 1.7 min on 4 vCPUs (Intel Xeon).", "r²SCAN single point (10 atoms, 432 k-points): 79 s on 4 vCPUs (Intel Xeon).", "Together these used 29 vCPU-minutes."]}}